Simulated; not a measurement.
{"formula": "GaSe", "space_group": "P6_3/mmc", "property": "one free layer's structure and bands, and the energy to peel it off the crystal", "method": {"name": "r²SCAN+rVV10, with HSE06 for the gap that is marked so", "program": "dft", "known_error": "In our tests its exfoliation energies lay within the wide scatter of measurements for three crystals and 35% under the one measurement for a fourth, the gaps of 11 monolayers were on average a fifth narrower than tunnelling spectra give on a substrate (which itself narrows them), and the ionisation energies of three dichalcogenides were within 0.15 eV of the usual values on a substrate, so that with the narrow gaps their affinities came out 0.4 to 0.6 eV too large, while wide-gap BN's ionisation energy was 1.5 eV too small. Those tests were all without HSE06."}, "notes": ["The layer's values leave out spin–orbit coupling.", "The shortest contact between the crystal's layers is Se–Se.", "The layer was relaxed with about 14 Å of vacuum between its images, keeping its symmetry, and wasn't tested for distortions or unstable vibrations. Its cell is converged to about 0.3% by its stress, with any steps made between relaxations in fixed cells.", "The space group and the ground state are the bulk crystal's, as are the sizes of the errors in the later notes, though their warnings about the method hold for the layer too.", "The remaining notes are on the crystal's structure and ground state.", "The gap in r²SCAN+rVV10 is typically 20 to 30% too narrow, by our tests."], "caution": "Some of these results are doubtful; see the notes after them.", "values": {"exfoliation_energy_meV_per_Å2": 15.0, "exfoliation_energy_meV_per_atom": 46, "layer_band_gap_eV": 2.56, "layer_gap_is_direct": null, "layer_least_direct_gap_eV": 2.65, "layer_least_direct_gap_at": "Γ", "layer_band_gap_hse06_eV": 2.99, "layer_ionisation_energy_eV": 6.07, "layer_electron_affinity_eV": 3.52, "layer_magnetic_order": "none", "layer_thickness_between_outermost_nuclei_Å": 4.75, "layer_strain_when_freed_percent": 0.0, "layer_spacing_in_the_crystal_Å": 8.06, "shortest_contact_between_layers_Å": 3.96}, "structure": {"free_layer": {"layer_group_in_its_standard_setting": "p-6m2", "cell": {"a": 3.754, "b": 3.754, "gamma": 120.0}, "columns": ["element", "x", "y", "height_Å"], "atoms": [["Ga", 0.6667, 0.3333, -1.216], ["Ga", 0.6667, 0.3333, 1.216], ["Se", 0.3333, 0.6667, -2.374], ["Se", 0.3333, 0.6667, 2.374]], "relaxed_in": "r²SCAN+rVV10"}, "bulk_crystal": {"cell": {"a": 3.754, "c": 16.118}, "sites": [["Ga", "4f", "1/3", "2/3", 0.1746], ["Se", "4f", "1/3", "2/3", 0.6027]], "relaxed_in": "r²SCAN+rVV10", "starting_structure": "a measured one from the Crystallography Open Database"}}, "ground_state": {"method": "r²SCAN+rVV10", "program": "dft", "energy_above_hull_meV_per_atom": 0, "magnetic_order": "none"}, "notes_on_the_results": {"notes": ["The layer's gap comes out indirect, with its valence top at a point 0.2 of the way from Γ to K and its conduction bottom at Γ, but by under 0.1 eV, too little for the method to settle.", "In HSE06, by the DFT code, at the same positions and without spin–orbit coupling, the layer's gap is 2.99 eV, direct or nearly so. The crystal's gap in HSE06 is 1.88 eV."]}, "run_times": {"this_property": ["r²SCAN+rVV10 single point, 5 runs: from 8 s to 15 s (both of those: 8 atoms, 72 k-points) on 4 vCPUs (AMD EPYC), summing to 57 s.", "r²SCAN+rVV10 relaxation in a fixed cell, 2 runs (4 atoms, 36 k-points, cell with vacuum): 12 s (2 steps) and 15 s (3 steps) on 4 vCPUs (AMD EPYC).", "r²SCAN+rVV10 single point with band energies, 3 runs (4 atoms, 36 k-points, cell with vacuum): from 8 s (bands at 12 k-points) to 12 s (bands at 57 k-points) on 4 vCPUs (AMD EPYC), summing to 29 s.", "HSE06 single point with band energies, 2 runs: 43 s (4 atoms, 72 k-points, bands at 1 k-point, cell with vacuum) and 46 s (8 atoms, 98 k-points, bands at 3 k-points) on 16 vCPUs.", "Together these used 31 vCPU-minutes."]}}